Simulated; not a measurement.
{"material": "amorphous Ta₆₈Zr₁₈Al₁₄ oxide", "nominal_atomic_percent": {"Al": 4.28, "O": 69.42, "Ta": 20.8, "Zr": 5.5}, "how_its_cells_were_made": "The learned potential PET-MAD-S 1.6 cooled 6 melts of about 100 atoms (starting temperature 4100 to 4500 K) at 90 to 99 K/ps, with its pressure corrected to DFT's, to 45% of their starting temperature, and then to 300 K in a few ps. VASP, in r²SCAN+rVV10 without spin, then relaxed each glass's atoms and volume at 0 K. Springs kept the hot anions from pairing. So fast a quench leaves more disorder than a real glass has, and the composition may really crystallise or unmix.", "cell": "Number 6 of 6. One cell's values scatter about the glass's.", "atoms_in_the_cell": {"Al": 4, "O": 68, "Ta": 20, "Zr": 6}, "structure": {"method": "A learned potential's quench, last relaxed in r²SCAN+rVV10 by our DFT code.", "cubic_cell_side_angstrom": 10.876, "positions_angstrom": {"Al": [[2.1, 4.61, 7.2], [8.62, 2.06, 10.28], [4.01, 9.31, 9.06], [0.88, 4.92, 4.42]], "O": [[0.59, 2.9, 0.76], [3.98, 1.65, 2.15], [1.54, 3.85, 8.7], [10.39, 7.91, 5.0], [7.54, 5.8, 0.4], [1.14, 6.07, 7.21], [2.14, 7.9, 1.49], [8.5, 7.01, 2.97], [4.78, 5.47, 10.11], [9.39, 10.24, 3.73], [4.18, 9.5, 3.02], [5.59, 2.64, 10.58], [3.44, 1.86, 6.79], [1.12, 8.85, 6.82], [0.96, 10.84, 2.19], [6.69, 9.13, 3.01], [5.64, 9.67, 5.45], [5.12, 2.98, 5.06], [2.24, 9.23, 9.71], [7.61, 8.49, 0.47], [8.2, 0.38, 10.16], [1.78, 3.85, 5.63], [5.47, 9.63, 7.91], [1.61, 6.47, 4.35], [7.03, 0.91, 4.2], [5.89, 7.05, 6.86], [3.11, 5.01, 1.22], [10.13, 8.25, 0.59], [3.06, 10.14, 7.54], [2.83, 2.28, 10.78], [9.87, 3.56, 7.38], [8.07, 9.99, 6.26], [0.48, 1.18, 5.9], [7.95, 8.51, 8.56], [7.41, 7.94, 5.1], [3.03, 10.61, 0.94], [1.42, 1.09, 8.43], [3.84, 7.51, 8.55], [8.74, 6.2, 6.74], [1.69, 9.82, 4.22], [10.0, 2.24, 3.4], [3.88, 0.59, 4.75], [4.71, 8.56, 10.61], [1.98, 1.72, 3.69], [9.95, 5.36, 1.48], [10.73, 8.36, 8.87], [0.12, 10.48, 10.22], [9.73, 5.63, 9.29], [7.83, 3.47, 9.54], [10.06, 10.68, 7.96], [3.58, 3.89, 3.58], [4.3, 0.2, 9.53], [3.82, 4.88, 7.27], [10.17, 2.13, 9.4], [3.52, 8.03, 5.29], [6.73, 5.44, 8.75], [7.3, 3.81, 6.74], [5.82, 10.81, 0.97], [8.77, 2.75, 1.0], [5.99, 1.23, 6.79], [10.0, 5.14, 4.47], [5.85, 4.33, 1.64], [5.56, 5.96, 4.2], [1.71, 6.41, 10.12], [8.68, 1.6, 6.2], [0.99, 4.09, 2.9], [7.24, 3.62, 4.03], [5.02, 7.37, 1.98]], "Ta": [[4.9, 6.09, 8.15], [6.99, 2.37, 5.55], [0.41, 6.58, 8.87], [4.54, 1.12, 0.19], [8.88, 6.89, 1.19], [10.13, 3.51, 2.01], [3.22, 2.48, 5.05], [1.2, 2.4, 9.75], [4.5, 0.1, 6.57], [2.99, 0.02, 2.86], [1.66, 8.17, 5.15], [5.91, 8.93, 1.18], [9.06, 6.73, 4.89], [1.11, 9.99, 8.35], [6.9, 8.7, 7.05], [5.55, 4.29, 3.49], [6.36, 4.45, 10.58], [8.47, 4.73, 7.94], [7.66, 10.06, 4.4], [10.17, 1.59, 7.26]], "Zr": [[0.07, 0.6, 3.95], [5.19, 7.99, 4.15], [1.2, 9.45, 0.71], [3.41, 6.81, 0.5], [2.55, 3.3, 1.85], [9.09, 9.57, 9.89]]}}, "density": {"method": "The volume that VASP's r²SCAN+rVV10 gave after the learned potential's quench.", "known_error": "It was 4% from the measured density (root mean square) in 45 oxide glasses and dense films.", "g_per_cm3": 6.92}, "thermal_conductivity": {"method": "Calculated by the harmonic theory of Allen and Feldman, in r²SCAN+rVV10 without spin, by our plane-wave PAW DFT code. That relaxed the cell's atoms again at its volume, to 0.003 eV/Å, and found its force constants by perturbation theory, at 500 eV and Γ. They were interpolated to 4×4×4 wavevectors, with the long-ranged forces of the Born charges. A mode's diffusivity sums its couplings to the others by the heat flux, and we gave that sum's delta function a Gaussian's standard deviation of 1.2 meV, which is four spacings of the lower half of the modes. The modes have Bose–Einstein statistics, and the structure is frozen at every temperature. Anharmonicity, the long free paths of sound waves, any electrons' heat and a film's interfaces are left out.", "known_error": "It usually reads low, and it failed its check on films. For about 55 bulk oxide glasses at room temperature, it gave a median 0.8 of the measured value, and 0.65 to 1.1 for eight in ten. About a quarter of those were measured as diffusivities, which we multiplied by our own heat capacities. For 19 oxide and nitride films the median was 0.8 too, but that range was 0.5 to 1.6, and it predicted the changes between one laboratory's films no better than assuming none. In–Zn and In–Ga–Zn oxides read 0.45 to 0.75, and no oxide of Hf or Zr could be checked. Other temperatures are nearly unchecked, and the cold values can be much lower still, as Si₃N₄'s was at 100 K.", "at_300_k_w_per_m_k": 0.743, "along_x_y_and_z_at_300_k_w_per_m_k": [0.705, 0.763, 0.76], "by_temperature_w_per_m_k": {"100 K": 0.37, "150 K": 0.508, "200 K": 0.609, "250 K": 0.685, "300 K": 0.743, "400 K": 0.819, "500 K": 0.864, "600 K": 0.893}}, "dielectric_response": {"method": "Perturbation theory in r²SCAN+rVV10 by our DFT code, on a shifted 2×2×2 mesh, with the ions' part from the harmonic modes at Γ. One soft mode can dominate that part in a cell.", "known_error": "These weren't themselves checked against measurements. In 356 oxide cells both constants were a median 2% above those of a method in VASP, whose static constant erred by about 25% against measured oxides. That one was 1.6 to 1.8 times too high for five of nine films with much La or Zr, and only 0.4 to 0.6 of the four highest measured constants, those of Nb₂O₅, SrTa₂O₆, LaLuO₃ and a bismuth borate.", "electronic_dielectric_constant": 4.23, "static_dielectric_constant": 16.4, "mean_born_charges_e": {"Al": 3.31, "O": -2.41, "Ta": 5.9, "Zr": 5.43}}, "run_times": ["r²SCAN+rVV10 relaxation, perturbation theory with a field and Allen–Feldman sums in our DFT code (98 atoms): 534 s on 16 vCPUs (AMD EPYC)."]}